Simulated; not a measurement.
{"formula": "CuCrHfS4", "space_group": "Imma", "property": "relaxed structure and formation energy", "method": {"name": "r²SCAN", "program": "dft", "known_error": "On compounds other than oxides and halides in our tests, it missed measured formation enthalpies by 0.06 eV per atom and volumes by 1.6% on average. Its competing phases and elements may have used one too. Put on one zero, their energies agreed within 0.13 meV per atom in nine of ten, but about one magnetic run in fifty ended in another state."}, "notes": ["A learned potential took the relaxation's first steps, and DFT finished it. No distortion of lower symmetry was looked for, except any that an order of spins or orbitals brings, so the crystal may be unstable against one.", "The values with spin–orbit coupling rest on a further run, with no atom moved and the spins started along c. All the others leave it out.", "The hull is built from a list of measured and predicted phases of these elements, in the same method. Most of those were relaxed by a learned potential and then loosely by DFT, which in a few left the potential's cell as it was.", "In our tests the cohesive energies of 22 transition metals missed by 0.4 eV per atom on average, and a compound carries its elements' errors in proportion.", "A label such as S1 counts that element's sites, in the structure's order.", "The relaxed crystal is itself among the listed phases, one from the Materials Project.", "Its gap is called direct or indirect in the zone of the magnetic cell, which is twice as large as the crystal's primitive cell and folds its bands.", "r²SCAN can choose the wrong magnetic order, or give one to a crystal that really has none."], "caution": "Some of these results are doubtful; see the notes after them.", "values": {"formation_energy_eV_per_atom": -1.254, "energy_above_hull_meV_per_atom": 0, "cohesive_energy_eV_per_atom": 4.91, "band_gap_eV": 0.48, "gap_is_direct": true, "least_direct_gap_eV": 0.48, "density_g_per_cm3": 5.37, "volume_Å3_per_atom": 18.66, "magnetic_order": "antiferromagnetic", "kind_of_order_is_decided_in_this_method": true, "net_moment_μB_per_formula_unit": 0.0, "formation_energy_with_spin_orbit_eV_per_atom": -1.252, "band_gap_with_spin_orbit_eV": 0.47, "dimensions_of_bonding": 3, "is_polar": false, "nearest_neighbours_Å": {"Cu–S": 2.28, "Cr–S": 2.44, "Hf–S": 2.53}, "neighbours": {"Cu": "4 S (2 at 2.28 and 2 at 2.29 Å) [CuS₄ tetrahedron, angles 105 to 116°]", "Cr": "6 S (4 at 2.44 and 2 at 2.45 Å) [CrS₆ octahedron, angles 85 to 95°]", "Hf": "6 S at 2.53 Å [HfS₆ octahedron, angles 86 to 94°]", "S1": "1 Cu at 2.28 Å, 1 Cr at 2.45 Å and 2 Hf at 2.53 Å", "S2": "1 Cu at 2.29 Å, 2 Cr at 2.44 Å and 1 Hf at 2.53 Å"}, "shortest_distances_of_other_pairs_Å": {"Cr–Hf": 3.58, "Cr–Cr": 3.59, "Hf–Hf": 3.61}, "lowest_mixture_of_other_formulas": [{"formula": "Cu2Cr3HfS8", "space_group": "Pmna", "share_of_atoms": 0.667, "formation_energy_eV_per_atom": -1.072, "structure_is_by_analogy": true}, {"formula": "HfS2", "space_group": "P-3m1", "share_of_atoms": 0.286, "formation_energy_eV_per_atom": -1.804, "structure_is_from": "the Materials Project"}, {"formula": "Cu", "share_of_atoms": 0.048}], "energy_above_that_mixture_meV_per_atom": -24}, "structure": {"cell": {"a": 7.211, "b": 7.183, "c": 10.086}, "sites": [["Cu", "4e", 0, 0.25, 0.6201], ["Cr", "4a", 0, 0, 0], ["Hf", "4c", 0.25, 0.25, 0.25], ["S", "8h", 0, 0.0028, 0.2425], ["S", "8i", 0.2301, 0.25, 0.9995]], "relaxed_in": "r²SCAN", "before_relaxation": {"source": "a calculated one from the Materials Project", "space_group": "Imma", "cell": {"a": 7.202, "b": 7.236, "c": 10.138}, "sites": [["Cu", "4e", 0, 0.25, 0.621], ["Cr", "4a", 0, 0, 0], ["Hf", "4c", 0.25, 0.25, 0.25], ["S", "8h", 0, 0.0029, 0.2401], ["S", "8i", 0.2296, 0.25, 0.999]]}}, "notes_on_the_results": {"notes": ["Through its 4 S, Cu shares corners with 6 Cr and 6 Hf. Through its 6 S, Cr shares edges with 2 Cr and 4 Hf, and corners with 6 Cu. Through its 6 S, Hf shares edges with 4 Cr and 2 Hf, and corners with 6 Cu.", "The formation energy is relative to fcc Cu, antiferromagnetic bcc Cr, hcp Hf and orthorhombic S₈.", "No other structure of this formula was found to lie lower.", "Without a U, the gap in r²SCAN of a compound with moments on an open d shell can be several times too narrow."]}, "run_times": {"relaxation_and_ground_state": ["The learned potential PET-OMat, first guess at the structure, which DFT may not use (14 atoms): 9 s on 4 vCPUs (AMD EPYC).", "r²SCAN single point, 5 runs (14 atoms): from 11 s (4×4×4 k-mesh, light settings) to 19 s (4×4×4 k-mesh, spin-polarised, light settings) on 4 vCPUs (AMD EPYC), summing to 83 s.", "r²SCAN single point, 9 runs (spin-polarised): from 13 s (28 atoms, 36 k-points, light settings) to 33 s (28 atoms, 72 k-points) on 16 vCPUs (AMD EPYC), summing to 2.9 min.", "r²SCAN relaxation (14 atoms, 4×4×4 k-mesh, spin-polarised, 5 steps): 14 s on 16 vCPUs (AMD EPYC).", "r²SCAN single point with band energies, 3 runs (28 atoms, spin-polarised): from 23 s (24 k-points, bands at 13 k-points) to 63 s (72 k-points, bands at 70 k-points) on 16 vCPUs (AMD EPYC), summing to 1.9 min.", "r²SCAN+SOC single point with band energies (28 atoms, 24 k-points, bands at 13 k-points): 6.1 min on 16 vCPUs (AMD EPYC).", "Together these used 3.1 vCPU-hours."]}}